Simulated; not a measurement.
{"formula": "CsSO3F", "space_group": "P2_1/c", "property": "surface energy and band edges", "of": {"face": "(1 0 0)", "termination": "F, with O at 0.49 Å beneath it as cut"}, "method": {"name": "r²SCAN on a slab, with HSE06 for the band edges that are marked so", "program": "dft", "known_error": "In our tests on ten faces, ionisation energies were on average 0.4 eV off in HSE06 and 0.8 in r²SCAN, and up to 1.1 and 1.7 too low (MgO), and seven faces' affinities 0.3 and 0.4 eV off on average, and up to 0.9 and 1.2; the surface energy is untested."}, "notes": ["The cut breaks 12.5 Cs–F (3.35 to 3.53 Å) and 6.2 Cs–O (3.20 Å) bonds per nm², for the two new faces together.", "The slab is bare and stoichiometric. A learned potential (PET-OMat) chose its cut and starting positions, from which r²SCAN relaxed it, with its middle held. A reconstruction may have been missed.", "The remaining notes are on the crystal's structure and ground state.", "The gap in r²SCAN is typically 20 to 30% too narrow, by our tests."], "caution": "Some of these results are doubtful; see the notes after them.", "values": {"surface_energy_J_per_m2": 0.094, "ionisation_energy_eV": 7.25, "electron_affinity_eV": 0.97, "ionisation_energy_hse06_eV": 8.16, "electron_affinity_hse06_eV": 0.73, "gap_at_face_eV": 6.28, "tensile_surface_stress_averaged_over_directions_N_per_m": 0.1, "outer_atoms_move_out_from_slab_middle_A": {"F": 0.02}}, "structure": {"cell": {"a": 7.935, "b": 7.89, "c": 8.14, "beta": 118.2}, "sites": [["Cs", "4e", 0.2358, 0.1096, 0.2419], ["S", "4e", 0.2383, 0.5915, 0.2326], ["O", "4e", 0.0967, 0.7127, 0.1144], ["O", "4e", 0.1855, 0.0094, 0.8492], ["O", "4e", 0.336, 0.4997, 0.149], ["F", "4e", 0.4064, 0.7123, 0.3817]], "relaxed_in": "r²SCAN", "starting_structure": "a calculated one from the Materials Project", "slab": {"atoms": 72, "thickness_A": 21.0, "surface_cell": {"a": 7.89, "b": 8.14, "gamma": 90.0}}}, "ground_state": {"method": "r²SCAN", "program": "dft", "energy_above_hull_meV_per_atom": 0, "magnetic_order": "none"}, "notes_on_the_results": {"notes": ["The face is weakly bound and r²SCAN lacks long-range dispersion forces, so its surface energy may be too low.", "The gap is wider than any in our tests, so the band edges may be off by more than in those.", "Another cut of this face gives 0.15 J/m².", "The remaining notes are on the crystal's structure and ground state.", "The crystal's relaxation moved far from the starting structure."]}, "run_times": {"this_property": ["The learned potential PET-OMat, first guess at the structure, which DFT may not use (24 atoms): 10 s on 4 vCPUs (Intel Xeon).", "The learned potential PET-OMat, screening and relaxations of candidate slabs, 3 runs (at most 128 atoms): from 2.0 min (1 face) to 14 min (13 faces) on 16 vCPUs, summing to 20 min.", "r²SCAN relaxation in a fixed cell, 10 runs (cell with vacuum): from 34 s (48 atoms, 6 k-points, 10 steps) to 2.3 min (72 atoms, 9 k-points, 6 steps) on 16 vCPUs (Intel Xeon), summing to 11 min.", "r²SCAN single point, 12 runs (cell with vacuum): from 12 s (48 atoms, 9 k-points) to 44 s (72 atoms, 9 k-points) on 16 vCPUs, summing to 5.0 min.", "r²SCAN single point, 6 runs: from 21 s (24 atoms, 36 k-points) to 83 s (48 atoms, 4 k-points, cell with vacuum) on 4 vCPUs (Intel Xeon), summing to 5.0 min.", "r²SCAN single point with band energies, 5 runs (72 atoms, 9 k-points, cell with vacuum): from 46 s (bands at 16 k-points) to 4.2 min (bands at 20 k-points) on 16 vCPUs, summing to 9.8 min.", "r²SCAN single point with band energies (24 atoms, 20 k-points, bands at 1 k-point): 23 s on 4 vCPUs (Intel Xeon).", "HSE06 single point with band energies (24 atoms, 20 k-points, bands at 1 k-point): 24 s on 16 vCPUs (Intel Xeon).", "HSE06 single point, 5 runs (48 atoms, 4 k-points, cell with vacuum): 42 s to 2.7 min each on 16 vCPUs, summing to 9.1 min.", "Together these used 15 vCPU-hours.", "These runs were for 5 cuts of its faces together."]}}